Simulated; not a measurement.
{"formula": "LaPdSi3", "space_group": "I4mm", "property": "optical response and colour of a metal", "method": {"name": "r²SCAN", "program": "dft", "known_error": "In our tests on 21 metals, its reflectance near 633 nm missed the measured one by 4 percentage points in the median, but by 19 to 28 in copper, TiN and AuAl₂, and in an earlier test by 38 in VN."}, "notes": ["The spectrum is that of independent particles, without local fields or spin–orbit coupling. The free electrons' damping isn't calculated, but taken as 0.1 eV. The transitions between bands are smeared by 0.1 eV, and their lifetimes, which would smooth peaks and dips, are left out.", "A reflectance is a flat surface's at normal incidence, and the colour is that of its mirror reflection in daylight. They and ε are means over polarisations. The film is free-standing and has that mean ε, and the sunlight is AM1.5G. The sphere is far smaller than the wavelength, and a value for a range is a mean over photon energy.", "r²SCAN misplaces the f levels of La, so the transitions from or to them are unreliable.", "The lowest plasmon is taken as the first energy at which ε₁ rises through zero with an ε₂ under 2, or under 5 if that zero is sharp. The strongest peak of energy loss can lie far higher. Over 8 eV ε₁ often grazes zero, so the plasmon can be many eV wide, and another zero could have counted. Its energy hasn't been tested against measurement."], "values": {"unscreened_plasma_energy_of_free_electrons_eV": 4.76, "least_unscreened_plasma_energy_over_polarisations_eV": 2.7, "polarisation_of_plasmon_and_onset": "across c", "lowest_plasmon_eV": 15.57, "interband_onset_eV": null, "reflectance_percent": {"450 nm": 54, "550 nm": 55, "633 nm": 55, "650 nm": 55}, "permittivity_at_633_nm": {"ε1": 3.4, "ε2": 24}, "interband_ε2": {"0.5 eV": 56, "0.75 eV": 31, "1 eV": 28, "1.25 eV": 27, "1.5 eV": 25, "2 eV": 23, "3 eV": 19, "5 eV": 7.9}, "colour_CIELAB": {"L*": 79, "a*": 0, "b*": 1, "C*": 1}, "sunlight_absorbed_by_an_opaque_piece_percent": 42, "daylight_through_a_10_nm_film_percent": 19, "width_of_hyperbolic_range_eV": 0.0, "absorption_of_a_small_sphere_in_water_um2_per_um3": {"400 to 700 nm": 12, "700 to 1350 nm": 4.9}, "mean_interband_ε2_from_800_to_2500_nm": 30}, "structure": {"cell": {"a": 4.35, "c": 9.712}, "sites": [["La", "2a", 0, 0, 0], ["Pd", "2a", 0, 0, 0.3522], ["Si", "2a", 0, 0, 0.6046], ["Si", "4b", 0, 0.5, 0.2394]], "relaxed_in": "r²SCAN", "starting_structure": "a calculated one from the Open Quantum Materials Database"}, "ground_state": {"method": "r²SCAN", "program": "dft", "energy_above_hull_meV_per_atom": 5, "magnetic_order": "none"}, "notes_on_the_results": {"notes": ["The free electrons' plasma energy is 4.76 eV (5.5 across c and 2.7 along c). The plasmon is given for light polarised across c, where the crystal conducts best. With the transitions between bands, the lowest plasmon lies at 15.57 eV, where that polarisation's ε₁ rises through zero and ε₂, with the free electrons' part, is 0.56.", "Up to 8 eV, the mean ε₂ of the transitions between bands has a local peak of 60 at 0.4 eV. For light polarised across c, the ε₂ of the transitions between bands is already over 1 at 0.3 eV, the lowest energy that is looked at, so no onset is given. A clear window, in which it stays under 1 just above the plasmon, is looked for only where the plasmon lies under 5 eV.", "At 633 nm, by axis, ε is −1.0 + 25i across c and 12 + 21i along c. Depending on the polarisation, it reflects 58% across c and 50% along c, a contrast of 8 points.", "The absorption of a small sphere of it in water has no strong, clear peak between 0.5 and 5 eV, but rises to 71 μm² per μm³ by 5 eV. The sphere's plasmon needs ε₁ near −3.5 and a small ε₂.", "From 0.62 eV to 3.46 eV, ε₁ is negative for one polarisation and positive for another, and that is the widest of several such stretches. But to count as hyperbolic it has to be larger in size than ε₂ in both, and no such range is 0.05 eV wide. Within that stretch it comes nearest at 0.90 eV, where ε is −17 + 33i across c and 9.0 + 30i along c."]}, "run_times": {"this_property": ["r²SCAN single point with independent-particle optics (5 atoms, 600 k-points, 66 bands, k·p interpolation between the k-points): 46 s on 4 vCPUs (AMD EPYC)."]}}